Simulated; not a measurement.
{"formula": "KNaNdNbO5", "space_group": "P4/nmm", "property": "relaxed structure and formation energy", "method": {"name": "r²SCAN", "program": "our DFT code", "known_error": "On compounds of trivalent lanthanides with 4f in the core in our tests, it missed measured volumes by 1.5% and five formation enthalpies by 0.1 eV per atom on average. Its competing phases and elements may have used one too. Put on one zero, their energies agreed within 0.13 meV per atom in nine of ten, but about one magnetic run in fifty ended in another state."}, "notes": ["A learned potential took the relaxation's first steps, and DFT finished it. No distortion of lower symmetry was looked for, except any that an order of spins or orbitals brings, so the crystal may be unstable against one.", "The hull is built from a list of measured and predicted phases of these elements, in the same method. Most of those were relaxed by a learned potential and then loosely by DFT, which in a few left the potential's cell as it was.", "A label such as O1 counts that element's sites, in the structure's order.", "Our list of phases has no other structure of this formula, so none was compared.", "Nd is calculated as trivalent, with its 4f electrons held in the core, so their moment and levels are left out. Its PAW file is pslibrary's, regenerated with an added f projector that was set by agreement with VASP.", "Holding 4f in the core leaves false steps in formation energy from one lanthanide to the next. In our tests against measurement, and relative to La₂O₃, the sesquioxides in plain r²SCAN are bound too weakly by 0.4 eV for each Pr, 0.25 for Nd and 0.1 for Sm, and too strongly by up to 0.1 for Tb to Er and 0.2 for Tm. Gd's and Lu's, with 4f in the valence, are 0.15 and 0.2 too weak on that scale. The steps are smaller in alloys. The energy above the hull mostly cancels these steps. A frozen 4f shell overstates the lanthanides' contraction. In our r²SCAN tests against measured cells, insulators' volumes were typically 2% too large with Pr or Nd and 1 to 2% too small with Dy to Tm, against 0.5% too large with Y, La or Lu.", "The gap in r²SCAN is usually too narrow, but the 4f levels that are left out, above all Pr's and Tb's, can really lie inside a wide gap, and make the real one narrower still."], "structure": {"origin_choice": 2, "cell": {"a": 5.736, "c": 8.247}, "sites": [["K", "2a", 0.75, 0.25, 0], ["Na", "2c", 0.25, 0.25, 0.2413], ["Nd", "2b", 0.75, 0.25, 0.5], ["Nb", "2c", 0.25, 0.25, 0.7439], ["O", "2c", 0.25, 0.25, 0.9667], ["O", "8j", 0.0199, 0.0199, 0.6725]], "relaxed_in": "r²SCAN", "before_relaxation": {"source": "a calculated one from the Materials Project", "space_group": "P4/nmm", "origin_choice": 2, "cell": {"a": 5.743, "c": 8.267}, "sites": [["K", "2a", 0.75, 0.25, 0], ["Na", "2c", 0.25, 0.25, 0.2422], ["Nd", "2b", 0.75, 0.25, 0.5], ["Nb", "2c", 0.25, 0.25, 0.7443], ["O", "2c", 0.25, 0.25, 0.9693], ["O", "8j", 0.0181, 0.0181, 0.6718]]}}, "values": {"formation_energy_eV_per_atom": -2.902, "energy_above_hull_meV_per_atom": 0, "band_gap_eV": 3.84, "gap_is_direct": true, "least_direct_gap_eV": 3.84, "density_g_per_cm3": 4.64, "volume_Å3_per_atom": 15.07, "magnetic_order_without_4f_moments": "none", "dimensions_of_bonding": 3, "is_polar": false, "nearest_neighbours_Å": {"Nb–O": 1.84, "Na–O": 2.26, "Nd–O": 2.48, "K–O": 2.88}, "neighbours": {"K": "12 O (4 at 2.88 and 8 at 3.38 Å) [distorted KO₁₂ cuboctahedron]", "Na": "5 O (1 at 2.26 and 4 at 2.30 Å) [NaO₅ square pyramid]", "Nd": "8 O at 2.48 Å [NdO₈ cube]", "Nb": "5 O (1 at 1.84 and 4 at 1.96 Å) [NbO₅ square pyramid]", "O1": "1 Nb at 1.84 Å, 1 Na at 2.26 Å and 4 K at 2.88 Å", "O2": "1 Nb at 1.96 Å, 1 Na at 2.30 Å, 2 Nd at 2.48 Å and 2 K at 3.38 Å"}, "shortest_distances_of_other_pairs_Å": {"K–Na": 3.49, "Nd–Nb": 3.5, "K–Nb": 3.56, "Na–Nd": 3.57}, "lowest_mixture_of_other_formulas": [{"formula": "K2Na2Nd4Nb2O13", "space_group": "C2/c", "share_of_atoms": 0.639, "formation_energy_eV_per_atom": -3.065, "structure_is_from": "the Materials Project"}, {"formula": "Na3NbO4", "space_group": "C2/m", "share_of_atoms": 0.148, "formation_energy_eV_per_atom": -2.438, "structure_is_from": "the Materials Project"}, {"formula": "KNbO3", "space_group": "R3m", "share_of_atoms": 0.139, "formation_energy_eV_per_atom": -2.777, "structure_is_from": "the Materials Project"}, {"formula": "K3NbO4", "space_group": "P-1", "share_of_atoms": 0.074, "formation_energy_eV_per_atom": -2.393, "structure_is_by_analogy": true}], "energy_above_that_mixture_meV_per_atom": -19}, "notes_on_the_results": {"notes": ["Through its 5 O, Na shares edges with 4 Nd, and corners with 5 Nb. Through its 8 O, Nd shares edges with 4 Na, 4 Nd and 4 Nb. Through its 5 O, Nb shares edges with 4 Nd, and corners with 5 Na. That count leaves out K.", "The formation energy is relative to bcc K, bcc Na, double hcp Nd, bcc Nb and O₂ molecules.", "The relaxed crystal is itself among the listed phases, one from the Materials Project, and the Materials Project or the COD lists a sample in its space group.", "No moments survive from a start with parallel spins.", "The band gap is direct, at Z. The valence bands are as high at Γ, to within 0.01 eV."]}, "run_times": {"relaxation_and_ground_state": ["The learned potential PET-OMat, first guess at the structure, which DFT may not use (18 atoms): 8 s on 4 vCPUs (Intel Xeon).", "Our DFT code, r²SCAN single point, 2 runs (18 atoms): 10 s (150 k-points) and 12 s (36 k-points, spin-polarised) on 4 vCPUs (AMD EPYC).", "Our DFT code, r²SCAN relaxation (18 atoms, 36 k-points, 7 steps): 20 s on 4 vCPUs (AMD EPYC).", "Our DFT code, r²SCAN single point with band energies (18 atoms, 36 k-points, bands at 65 k-points): 10 s on 16 vCPUs (AMD EPYC).", "Our DFT code, r²SCAN single point with band energies (18 atoms, 36 k-points, bands at 21 k-points): 14 s on 4 vCPUs (AMD EPYC).", "Together these used 6.9 vCPU-minutes."]}}